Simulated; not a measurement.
{"formula": "CoP2O7", "space_group": "P2_1", "property": "orbital make-up of the electronic states", "method": {"name": "r²SCAN+U (U = 2.3 eV on Co), with Löwdin's projections of the states", "program": "our DFT code", "known_error": "In our tests on eleven compounds of Cr to Ni, VASP's U, which acts on other orbitals than our DFT code's, gave the d states 1 to 9 points more of the valence edge, in one made the lowest empty state another band's, and moved the d states' centre up by up to 0.4 eV and the anion's p down by up to 0.6 in the five where those were compared, while another choice of orbitals often changes a share by 10 to 60% of itself."}, "notes": ["Our DFT code projects the states on free atoms' orbitals, made orthogonal by Löwdin's method, and our own script averages over energy, so counts and shares are approximate.", "A shell's centre is the mean energy of the middle 80% of its filled states, over all its element's atoms, and its marks are the means around their 10% and 90% points. Its count includes its share of the bonds, so a formally empty shell has one too.", "What a shell has below the lowest energy that is counted, as in the 2s bands of N, O and F, is left out, so its count can be short.", "Energies are from the valence-band top, and states are counted down to −12 eV. A shell may have gaps between its marks, so its centre is a mean and needn't be a level. Weight in a distant band can pull a mark far out, and the centre too.", "The U lowers the filled states of the shell that it acts on and raises the empty ones, so these figures depend on its size.", "The shares of the highest filled and the lowest empty state are means over any states that are degenerate with them. Those within 0.3 eV can differ, since a flatter band nearby can outweigh that state.", "The rest of the states lies in shells that aren't named, such as most elements' outer s, or in no orbital, as between the atoms. Most metals' empty p shells aren't projected on, so their neighbours' counts and shares take in part of that weight.", "The remaining notes are on the crystal's structure and ground state.", "In our tests on oxides, the gap in r²SCAN with a U missed measured ones by 0.5 eV on average, and was about as often too wide as too narrow.", "r²SCAN+U can choose the wrong magnetic order, or give one to a crystal that really has none."], "caution": "The crystal's structure or ground state is in some doubt; see the notes after the results.", "structure": {"cell": {"a": 4.627, "b": 7.653, "c": 6.765, "beta": 106.16}, "sites": [["Co", "2a", 0.222, 0, 0.2274], ["P", "2a", 0.2237, 0.7332, 0.6017], ["P", "2a", 0.389, 0.3194, 1.0058], ["O", "2a", -0.0541, 0.6902, 0.6729], ["O", "2a", 0.1464, 0.458, 0.9602], ["O", "2a", 0.1145, 0.8352, 0.4049], ["O", "2a", 0.2838, 0.1322, 0.0094], ["O", "2a", 0.4202, 0.8669, 0.7663], ["O", "2a", 0.4148, 0.5707, 0.5906], ["O", "2a", 0.405, 0.8163, 0.1375]], "relaxed_in": "r²SCAN+U (U = 2.3 eV on Co)", "starting_structure": "a calculated one from the Alexandria database"}, "values": {"filled_shells": {"Co 3d": {"electrons_per_atom": 6.9, "centre_eV": -3.69, "lower_mark_eV": -6.4, "upper_mark_eV": -1.0}, "P 3p": {"electrons_per_atom": 1.1, "centre_eV": -5.35, "lower_mark_eV": -8.5, "upper_mark_eV": -2.0}, "O 2p": {"electrons_per_atom": 4.9, "centre_eV": -3.02, "lower_mark_eV": -7.1, "upper_mark_eV": -0.5}}, "shares_within_0.3_eV_of_the_valence_band_top_percent": {"O 2p": 92, "Co 3d": 6, "the rest": 2}, "shares_within_0.3_eV_of_the_conduction_band_bottom_percent": {"Co 3d": 64, "O 2p": 30, "P 3p": 2, "the rest": 5}, "shares_of_the_highest_filled_state_percent": {"O 2p": 93, "Co 3d": 5, "the rest": 2}, "shares_of_the_lowest_empty_state_percent": {"Co 3d": 78, "O 2p": 19, "P 3p": 2, "the rest": 2}}, "ground_state": {"method": "r²SCAN+U", "program": "our DFT code", "energy_above_hull_meV_per_atom": 127, "magnetic_order": "antiferromagnetic", "kind_of_order_is_decided_in_this_method": false}, "notes_on_the_results": {"notes": ["The remaining notes are on the crystal's structure and ground state.", "The electrons with a U may settle in several states, and this is the lowest that a search found in this cell.", "In r²SCAN+U, the closest state found with a higher spin on all of its Co lies 35 meV per such Co above the ground state. The balance between spin states depends strongly on the U, so the real crystal may be in another.", "A state with higher spins lies so close that the kind of order isn't decided.", "Its competing phases had fewer starts in their searches, so one with Co may have a lower state too, which would raise the energy above the hull."]}, "run_times": {"this_property": ["Our DFT code, r²SCAN+U single point with density of states (40 atoms, 72 k-points, 480-point k-mesh for the density of states, spin-polarised): 7.5 min on 16 vCPUs (Intel Xeon)."]}}